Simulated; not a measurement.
{"formula": "CsRe3S4Br2", "space_group": "P2_1/c", "property": "band gap", "method": {"name": "HSE06, without phonons or spin–orbit coupling, but for the values that name the coupling", "program": "dft", "known_error": "We have no test on such crystals, and in our tests on other compounds of early transition metals HSE06 was usually wider than the measured gap, mostly an edge of absorption, by 0.4 to 1.0 eV."}, "notes": ["HSE06's band edges were sought on its k-mesh, at points where the ground state's bands lie at or near their edges, and where its own levels pointed to a narrower gap. So a place that symmetry doesn't fix is usually taken from those bands, and is only rough.", "The change that spin–orbit coupling makes to the gap is from HSE06 made self-consistent with it.", "Coordinates of k are in the reciprocal axes of the conventional cell."], "structure": {"cell": {"a": 6.374, "b": 18.376, "c": 9.81, "beta": 114.3}, "sites": [["Cs", "4e", 0.0524, 0.1913, 0.0632], ["Re", "4e", 0.1411, 0.5818, 0.1058], ["Re", "4e", 0.1761, 0.0586, 0.6578], ["Re", "4e", 0.2175, 0.0061, 0.4253], ["S", "4e", 0.0911, 0.5264, 0.3145], ["S", "4e", 0.1717, 0.6225, 0.8811], ["S", "4e", 0.2362, 0.1342, 0.4761], ["S", "4e", 0.499, 0.017, 0.3104], ["Br", "4e", 0.3253, 0.6992, 0.2431], ["Br", "4e", 0.4145, 0.141, 0.874]], "relaxed_in": "r²SCAN+rVV10", "starting_structure": "a measured one from the Crystallography Open Database"}, "values": {"band_gap_eV": 2.63, "gap_type": "indirect", "valence_top_at": "near k = (0.14, 0.42, −0.34)", "conduction_bottom_at": "zone-boundary point k = (0.5, 0.5, −0.5)", "least_direct_gap_eV": 2.76, "least_direct_gap_at": "near k = (0.44, 0.08, −0.46)", "band_gap_with_spin_orbit_eV": 2.52, "least_direct_gap_with_spin_orbit_eV": 2.66}, "ground_state": {"method": "r²SCAN+rVV10", "program": "dft", "energy_above_hull_meV_per_atom": 0, "band_gap_eV": 2.04, "band_gap_with_spin_orbit_eV": 1.95, "magnetic_order": "none"}, "run_times": {"this_property": ["HSE06 single point with band energies, 2 runs (40 atoms, 6 k-points): 37 s (bands at 3 k-points) and 48 s (bands at 8 k-points) on 32 vCPUs (AMD EPYC).", "HSE06+SOC single point with band energies (40 atoms, 6 k-points, bands at 3 k-points): 6.2 min on 32 vCPUs (AMD EPYC).", "Together these used 4.1 vCPU-hours."]}}